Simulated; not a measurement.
{"material": "amorphous Ge₂₉Si₂₄Te₃₁Se₁₆", "nominal_atomic_percent": {"Ge": 29.0, "Se": 16.0, "Si": 24.0, "Te": 31.0}, "how_its_cells_were_made": "A learned potential (a NEP) cooled 6 melts of about 100 atoms (starting temperature 1200 K) at 0.7 K/ps, under 0.3 GPa, and another, PET-MAD, annealed them. VASP, in r²SCAN+rVV10 without spin, then relaxed each glass's atoms and volume at 0 K. The melts were cooled under a load, which was chosen to bring six trial glasses near their measured densities. So fast a quench leaves more disorder than a real glass has, and the composition may really crystallise or unmix.", "cell": "Number 1 of 6. One cell's values scatter about the glass's.", "atoms_in_the_cell": {"Ge": 29, "Se": 16, "Si": 24, "Te": 31}, "structure": {"method": "A learned potential's quench, last relaxed in r²SCAN+rVV10 by our DFT code.", "cubic_cell_side_angstrom": 14.122, "positions_angstrom": {"Ge": [[9.63, 8.37, 4.15], [11.19, 11.59, 1.09], [10.36, 1.43, 2.83], [1.53, 12.47, 1.57], [10.54, 7.2, 11.65], [6.53, 7.64, 1.72], [9.26, 12.1, 5.05], [12.28, 13.23, 13.68], [12.66, 1.79, 11.25], [2.07, 11.11, 13.73], [0.23, 3.66, 8.04], [0.66, 11.07, 3.4], [5.74, 2.73, 2.92], [7.41, 4.08, 0.17], [6.38, 1.77, 8.15], [1.03, 8.87, 13.17], [6.55, 5.12, 3.12], [7.78, 5.33, 5.39], [7.75, 2.82, 12.01], [4.67, 2.6, 6.39], [12.65, 5.14, 9.04], [6.76, 13.11, 5.4], [2.62, 7.64, 0.56], [4.53, 10.95, 13.98], [3.78, 5.78, 13.36], [0.87, 7.25, 2.36], [1.13, 1.23, 11.39], [9.26, 3.63, 10.17], [3.57, 13.58, 2.44]], "Se": [[12.49, 6.68, 5.76], [2.09, 3.32, 9.53], [13.42, 1.54, 7.44], [12.54, 12.57, 9.45], [4.84, 3.92, 0.26], [7.3, 1.89, 1.32], [2.73, 8.61, 11.32], [10.05, 6.29, 2.95], [3.28, 11.01, 8.14], [13.06, 8.41, 1.43], [10.64, 14.05, 5.79], [12.27, 10.11, 12.17], [8.22, 11.21, 12.93], [11.24, 3.32, 4.91], [10.02, 7.84, 13.9], [11.66, 5.34, 12.6]], "Si": [[2.79, 12.55, 6.49], [13.75, 7.18, 9.74], [12.04, 8.63, 10.44], [10.04, 0.48, 7.95], [5.12, 12.05, 9.14], [11.1, 5.72, 7.33], [2.5, 6.49, 7.43], [4.57, 6.82, 6.25], [6.26, 9.99, 12.51], [11.08, 1.04, 12.92], [6.45, 13.44, 7.79], [11.86, 5.36, 4.03], [12.07, 0.73, 9.17], [14.03, 0.01, 0.96], [11.61, 3.91, 10.79], [13.11, 12.19, 11.65], [1.48, 6.74, 11.06], [8.8, 2.53, 8.06], [9.53, 10.02, 0.24], [9.63, 4.1, 6.41], [2.76, 5.5, 9.57], [9.66, 7.43, 7.94], [8.23, 7.61, 6.03], [12.66, 10.33, 2.59]], "Te": [[5.1, 13.32, 11.34], [3.22, 1.87, 3.28], [6.07, 8.95, 6.23], [13.82, 4.85, 2.53], [6.06, 5.14, 7.44], [13.03, 0.7, 3.14], [1.49, 1.66, 14.01], [10.68, 9.63, 8.6], [5.62, 13.08, 0.93], [1.56, 8.8, 4.36], [4.35, 9.23, 1.89], [5.41, 2.03, 10.72], [4.11, 5.93, 3.93], [8.68, 12.58, 8.67], [8.53, 6.37, 10.03], [6.94, 1.62, 5.02], [6.54, 7.59, 13.18], [1.19, 5.12, 12.96], [0.4, 12.37, 5.66], [4.92, 5.54, 10.83], [0.75, 8.33, 7.79], [1.49, 12.45, 11.5], [11.57, 10.0, 4.83], [3.08, 0.58, 7.62], [10.7, 2.82, 0.5], [4.38, 12.04, 4.53], [8.91, 0.46, 11.76], [9.39, 13.0, 2.34], [8.1, 9.77, 2.45], [1.64, 4.56, 6.01], [6.09, 9.79, 9.98]]}}, "density": {"method": "The volume that VASP's r²SCAN+rVV10 gave after the learned potential's quench.", "known_error": "It was about 4% under the measured density in 32 chalcogenide glasses and films.", "g_per_cm3": 4.72}, "thermal_conductivity": {"method": "Calculated by the harmonic theory of Allen and Feldman, in r²SCAN+rVV10 without spin, by our plane-wave PAW DFT code. That relaxed the cell's atoms again at its volume, to 0.003 eV/Å, and found its force constants by perturbation theory, at 300 eV and Γ. They were interpolated to 4×4×4 wavevectors, with the long-ranged forces of the Born charges. A mode's diffusivity sums its couplings to the others by the heat flux, and we gave that sum's delta function a Gaussian's standard deviation of 0.43 meV, which is four spacings of the lower half of the modes. The modes have Bose–Einstein statistics, and the structure is frozen at every temperature. Anharmonicity, the long free paths of sound waves, any electrons' heat and a film's interfaces are left out.", "known_error": "It usually reads low, and it failed its check on changes. For about 35 chalcogenide glasses and films at room temperature, it gave a median of about 0.75 of the measured value, and 0.6 to 1.15 for eight in ten. Most bulk selenides read about 0.7, as did Ge₂Sb₂Te₅, the best-measured film, while one laboratory's films and two Te-rich glasses mostly read high. It followed the changes among bulk Ge–Ga–Se glasses, but among like tellurides it did worse than assuming none. Other temperatures are unchecked, and many such glasses soften or crystallise below 600 K.", "at_300_k_w_per_m_k": 0.18, "along_x_y_and_z_at_300_k_w_per_m_k": [0.184, 0.171, 0.185], "by_temperature_w_per_m_k": {"100 K": 0.161, "150 K": 0.172, "200 K": 0.176, "250 K": 0.179, "300 K": 0.18, "400 K": 0.181, "500 K": 0.182, "600 K": 0.182}}, "dielectric_response": {"method": "Perturbation theory in r²SCAN+rVV10 by our DFT code, on one shifted k-point, with the ions' part from the harmonic modes at Γ. One soft mode can dominate that part in a cell.", "known_error": "These weren't checked against measurements, and defect levels in a quenched cell's gap can inflate them. In 99 chalcogenide cells the electronic constant was a median 6% above that of a method in VASP, and the static one 9%. In this cell, the program warned that the k-points may be too few for this response.", "electronic_dielectric_constant": 12.9, "static_dielectric_constant": 19.0, "mean_born_charges_e": {"Ge": 1.4, "Se": -1.89, "Si": 1.33, "Te": -1.36}}, "run_times": ["r²SCAN+rVV10 relaxation, perturbation theory with a field and Allen–Feldman sums in our DFT code (100 atoms): 957 s on 16 vCPUs (AMD EPYC)."]}